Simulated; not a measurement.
{"formula": "CaNi4O8", "space_group": "R-3m", "property": "vacancy", "of": {"defect": "Ca vacancy", "charge": 0}, "method": {"name": "r²SCAN+U (U = 2.4 eV on Ni) supercell, relaxed in a fixed cell", "program": "dft"}, "notes": ["It is in an antiferromagnetic supercell of 78 atoms that repeats every 10.3 Å.", "In the compound the chemical potential of Ca is at most its element's, and wherever it is lower, the vacancy costs less by as much.", "Only the neutral defect was calculated, though in a crystal with a gap a charged one may cost less.", "The remaining notes are on the crystal's structure and ground state.", "In our tests on oxides of divalent Mn or Ni, the gap in r²SCAN with a U was mostly too narrow, by up to 1.8 eV.", "r²SCAN+U can choose the wrong magnetic order, or give one to a crystal that really has none."], "structure": {"cell": {"a": 5.662, "c": 16.746}, "sites": [["Ca", "3a", 0, 0, 0], ["Ni", "3b", 0, 0, 0.5], ["Ni", "9d", 0.5, 0, 0.5], ["O", "6c", 0, 0, 0.2233], ["O", "18h", 0.1557, 0.8443, 0.1073]], "relaxed_in": "r²SCAN+U (U = 2.4 eV on Ni)", "starting_structure": "a calculated one from the Materials Project"}, "values": {"formation_energy_with_its_atom_put_in_its_element_eV": 9.1, "element_as": "fcc Ca (space group Fm-3m)", "change_of_net_moment_muB": 0.0}, "ground_state": {"method": "r²SCAN+U", "program": "dft", "energy_above_hull_meV_per_atom": 24, "magnetic_order": "antiferromagnetic"}, "notes_on_the_results": {"notes": ["Relaxing moves the nearest atoms: 6 O by 0.04 to 0.18 Å outwards.", "The crystal's gap in r²SCAN+U is 0.63 eV, and the vacancy leaves no level deep in it, and no free electrons or holes.", "If Ca's charge in the crystal is +2, as was assumed, its vacancy leaves two holes. A U can hold them on single atoms, so relaxations were started with them on chosen atoms, and with none chosen. In the lowest, they go partly to 2 Ni at 4.3 Å from the empty site. The moment within those atoms' spheres is 1.0 μB, against 1.7 in the crystal. Of the two starts, one ended in that state. The start with none chosen ended with them on no single atom with a U, 0.08 eV higher. No start put a lone hole on a single anion. Other placements may be lower.", "A learned potential (PET-OMat) gave DFT its first guess. It also pushed the atoms around this vacancy to look for other minima, and the lowest that it reached in that way led DFT to a higher form. Two further starting structures for DFT had a new bond between two of the vacancy's anions. Those gave no clearly lower form. Also relaxed: the same site from a pushed guess, 1.10 eV higher (its largest move is O's 2.34 Å and its shortest new contact is O–O at 1.23 Å); the same site from a starting structure with bonded anions, 1.28 eV higher (its largest move is O's 1.12 Å and its shortest new contact is O–O at 1.37 Å)."]}, "run_times": {"this_property": ["The learned potential PET-OMat, relaxations of a supercell with a vacancy (77 atoms, 1 defect position): 56 s on 16 vCPUs (AMD EPYC).", "r²SCAN+U relaxation in a fixed cell, 9 runs (12 k-points, spin-polarised): from 2.3 min (78 atoms, 5 steps) to 11 min (77 atoms, 15 steps) on 16 vCPUs (AMD EPYC), summing to 71 min.", "r²SCAN+U single point, 3 runs (spin-polarised): from 21 s (26 atoms, 36 k-points) to 8.1 min (77 atoms, 48 k-points) on 16 vCPUs (AMD EPYC), summing to 8.9 min.", "Together these used 22 vCPU-hours.", "Its runs, timed or not, include those on the perfect crystal, but not any shared ones behind its element's energy."]}}